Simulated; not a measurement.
{"formula": "Na2ZrTe2Se", "space_group": "C2/m", "property": "relaxed structure and formation energy", "method": {"name": "r²SCAN+rVV10", "program": "dft"}, "notes": ["A learned potential took the relaxation's first steps, and DFT finished it. No distortion of lower symmetry was looked for, except any that an order of spins or orbitals brings, so the crystal may be unstable against one.", "The values with spin–orbit coupling rest on a further run, with no atom moved. All the others leave it out.", "The hull is built from a list of measured and predicted phases of these elements, in the same method. Most of those were relaxed by a learned potential and then loosely by DFT, which in a few left the potential's cell as it was.", "In our tests the cohesive energies of 22 transition metals missed by 0.4 eV per atom on average, and a compound carries its elements' errors in proportion.", "A label such as Na1 counts that element's sites, in the structure's order.", "Our list of phases has no other structure of this formula, so none was compared.", "Without spin–orbit coupling, a narrow gap in r²SCAN+rVV10 of a compound of Sb, Te, Hg or Tl can be too wide as well as too narrow.", "With spin–orbit coupling a gap in r²SCAN+rVV10 is usually too narrow, so it needn't be nearer the real one than the gap without."], "values": {"formation_energy_eV_per_atom": -1.255, "energy_above_hull_meV_per_atom": 11, "cohesive_energy_eV_per_atom": 3.91, "band_gap_eV": 0.9, "gap_is_direct": true, "least_direct_gap_eV": 0.9, "density_g_per_cm3": 4.76, "volume_Å3_per_atom": 27.41, "magnetic_order": "none", "formation_energy_with_spin_orbit_eV_per_atom": -1.251, "band_gap_with_spin_orbit_eV": 0.75, "least_direct_gap_with_spin_orbit_eV": 0.8, "dimensions_of_bonding": 3, "is_polar": false, "nearest_neighbours_Å": {"Zr–Se": 2.7, "Zr–Te": 2.91, "Na–Se": 3.01}, "neighbours": {"Na1": "2 Se at 3.01 Å and 4 Te at 3.17 Å [NaSe₂Te₄ octahedron, angles 82 to 98°]", "Na2": "2 Se at 3.08 Å and 4 Te at 3.10 Å [NaSe₂Te₄ octahedron, angles 85 to 95°]", "Na3": "2 Se at 3.09 Å and 4 Te (2 at 3.11 and 2 at 3.19 Å) [NaSe₂Te₄ octahedron, angles 80 to 107°]", "Zr": "2 Se at 2.70 Å and 4 Te (2 at 2.91 and 2 at 2.95 Å) [ZrSe₂Te₄ octahedron, angles 84 to 96°]", "Te": "2 Zr at 2.91 and 2.95 Å and 4 Na at 3.10 to 3.19 Å", "Se": "2 Zr at 2.70 Å (93° apart) and 4 Na (1 at 3.01, 1 at 3.08 and 2 at 3.09 Å)"}, "shortest_distances_of_other_pairs_Å": {"Na–Na": 3.67, "Zr–Zr": 3.92}, "lowest_mixture_of_other_formulas": [{"formula": "Na2ZrTe3", "space_group": "C2/m", "share_of_atoms": 0.667, "formation_energy_eV_per_atom": -1.127, "structure_is_by_analogy": true}, {"formula": "Na2ZrSe3", "space_group": "C2/m", "share_of_atoms": 0.333, "formation_energy_eV_per_atom": -1.544, "structure_is_from": "the Materials Project"}], "energy_above_that_mixture_meV_per_atom": 11}, "structure": {"cell": {"a": 7.343, "b": 12.553, "c": 7.544, "beta": 108.9}, "sites": [["Na", "2a", 0, 0, 0], ["Na", "2d", 0, 0.5, 0.5], ["Na", "4g", 0, 0.3537, 0], ["Zr", "4h", 0, 0.1562, 0.5], ["Te", "8j", 0.2444, 0.1801, 0.266], ["Se", "4i", 0.2097, 0, 0.7171]], "relaxed_in": "r²SCAN+rVV10", "before_relaxation": {"source": "a calculated one from the Open Quantum Materials Database", "space_group": "C2/m", "cell": {"a": 7.342, "b": 12.618, "c": 7.568, "beta": 108.91}, "sites": [["Na", "2a", 0, 0, 0], ["Na", "2d", 0, 0.5, 0.5], ["Na", "4g", 0, 0.3546, 0], ["Zr", "4h", 0, 0.1557, 0.5], ["Te", "8j", 0.2443, 0.1806, 0.2657], ["Se", "4i", 0.2114, 0, 0.7176]]}}, "notes_on_the_results": {"notes": ["Through their 4 Te and 2 Se, Na1 and Na3 each share edges with 8 Na and 4 Zr, and corners with 2 Na (Na–Se/Te–Na 168 to 175°) and 4 Zr. Through its 4 Te and 2 Se, Na2 shares edges with 6 Na and 6 Zr, and corners with 6 Na (Na–Se/Te–Na 168 to 175°). Through its 4 Te and 2 Se, Zr shares edges with 9 Na and 3 Zr, and corners with 6 Na.", "The formation energy is relative to bcc Na, ω-Zr (lower in r²SCAN+rVV10 than its usual form), trigonal Te and trigonal Se.", "No moments survive from a start with parallel spins.", "The band gap is direct, at the zone-boundary point k = (0, 1, 0). Here k is in the reciprocal axes of the conventional cell."], "on_the_method": {"known_error": "On compounds with a large volume per atom in our tests, it missed measured formation enthalpies by 0.06 eV per atom and volumes by 1.7% on average. Its competing phases and elements may have used any of our builds. Put on one zero, their energies agreed within 0.13 meV per atom in nine of ten, but about one magnetic run in fifty ended in another state."}}, "run_times": {"relaxation_and_ground_state": ["The learned potential PET-MAD, first guess at the structure, which DFT may not use (12 atoms): 12 s on 4 vCPUs (AMD EPYC).", "r²SCAN+rVV10 single point, 2 runs (12 atoms): 12 s (3×3×3 k-mesh) and 24 s (30 k-points, spin-polarised) on 4 vCPUs (Intel Xeon).", "r²SCAN+rVV10 single point (12 atoms, 5×5×5 k-mesh): 4 s on 16 vCPUs (AMD EPYC).", "r²SCAN+rVV10 relaxation (12 atoms, 30 k-points, 5 steps): 7 s on 16 vCPUs (Intel Xeon).", "r²SCAN+rVV10 single point with band energies (12 atoms, 30 k-points, bands at 77 k-points): 12 s on 16 vCPUs (Intel Xeon).", "r²SCAN+rVV10 single point with band energies (12 atoms, 30 k-points, bands at 5 k-points): 15 s on 4 vCPUs (Intel Xeon).", "r²SCAN+rVV10+SOC single point with band energies, 2 runs (12 atoms, 3×3×3 k-mesh): 15 s (with a search for the band edges over many further k-points) and 18 s (bands at 11 k-points) on 16 vCPUs (Intel Xeon).", "Together these used 19 vCPU-minutes."]}}